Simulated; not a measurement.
{"formula": "Pt2FeAl", "space_group": "Pmmm", "property": "Bader charges", "method": {"name": "r²SCAN, with Bader's analysis of the density", "program": "our DFT code", "known_error": "In our tests on over 100 crystals, our DFT code's and VASP's mean charges of an element differed by 0.01 e in the median, and by about 0.3 e at most, in perchlorates, where our DFT code's match a calculation with all the electrons."}, "notes": ["A Bader charge is not an oxidation state: in a salt it's usually smaller, and in an alloy it also counts how the atoms share the space.", "Our own script averages the atoms' charges, and gives any maximum of the density on a bond between two like atoms of a non-metal or metalloid to those atoms.", "Electrons between the atoms, as in an electride, count as an atom's unless the density has a maximum there.", "The values leave out spin–orbit coupling.", "The remaining notes are on the crystal's structure and ground state.", "r²SCAN puts the magnetic metals Cr, Fe and Co too low in energy beside many of their compounds, so one that has been made can seem unstable, most of all where that element is among its competing phases.", "r²SCAN can give a metal moments that are too large, or that the real one lacks, and can choose the wrong order."], "caution": "The crystal's structure or ground state is in some doubt; see the notes after the results.", "structure": {"cell": {"a": 2.787, "b": 3.613, "c": 5.609}, "sites": [["Pt", "2q", 0, 0, 0.2498], ["Fe", "1f", 0.5, 0.5, 0], ["Al", "1h", 0.5, 0.5, 0.5]], "relaxed_in": "r²SCAN", "starting_structure": "a calculated one from the Alexandria database"}, "values": {"mean_charges_e": {"Pt": -1.43, "Fe": 0.75, "Al": 2.1}, "mean_basin_volumes_Å3": {"Pt": 20.6, "Fe": 10.2, "Al": 5.2}}, "ground_state": {"method": "r²SCAN", "program": "our DFT code", "energy_above_hull_meV_per_atom": 50, "magnetic_order": "antiferromagnetic", "kind_of_order_is_decided_in_this_method": false}, "notes_on_the_results": {"notes": ["The remaining notes are on the crystal's structure and ground state.", "The magnetic order is undecided, since the lowest states are too close to rank with confidence."]}, "run_times": {"this_property": ["Our DFT code, r²SCAN single point with Bader charges (16 atoms, 1,152 k-points, spin-polarised): 47 s on 16 vCPUs (AMD EPYC)."]}}